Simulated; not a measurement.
{"formula": "AcGaAlH", "space_group": "P3m1", "property": "Bader charges", "method": {"name": "r²SCAN, with Bader's analysis of the density", "program": "our DFT code", "known_error": "In our tests on over 100 crystals, our DFT code's and VASP's mean charges of an element differed by 0.01 e in the median, and by about 0.3 e at most, in perchlorates, where our DFT code's match a calculation with all the electrons."}, "notes": ["A Bader charge is not an oxidation state: in a salt it's usually smaller, and in an alloy it also counts how the atoms share the space.", "Our own script averages the atoms' charges, and gives any maximum of the density on a bond between two like atoms of a non-metal or metalloid to those atoms.", "The values leave out spin–orbit coupling."], "caution": "The crystal's structure or ground state is in some doubt; see the notes after the results.", "values": {"mean_charges_e": {"Ac": 1.67, "Ga": -2.12, "Al": 1.29, "H": -0.83}, "mean_basin_volumes_Å3": {"Ac": 26.1, "Ga": 33.0, "Al": 11.6, "H": 8.9}}, "structure": {"cell": {"a": 4.402, "c": 4.746}, "sites": [["Ac", "1a", 0, 0, 0], ["Ga", "1b", "1/3", "2/3", 0.4674], ["Al", "1c", "2/3", "1/3", 0.5178], ["H", "1c", "2/3", "1/3", 0.8989]], "relaxed_in": "r²SCAN", "starting_structure": "a calculated one from the Alexandria database"}, "ground_state": {"method": "r²SCAN", "program": "our DFT code", "energy_above_hull_meV_per_atom": 0, "magnetic_order": "none"}, "notes_on_the_results": {"notes": ["The remaining notes are on the crystal's structure and ground state.", "In r²SCAN, a gap as narrow as this crystal's is often half the real one, or less."]}, "run_times": {"this_property": ["Our DFT code, r²SCAN single point with Bader charges (4 atoms, 486 k-points): 11 s on 4 vCPUs (Intel Xeon)."]}}